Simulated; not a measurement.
{"step": "MoO2Cl2* → MoO2Cl* + Cl*", "covered_by": "Si*, 12 in the cell, or 8.9 a nm²", "face": "Mo₃Si(110)", "about": "Part of a network of reactions for the thermal atomic layer deposition of Mo3Si on itself. The slab was cut from the crystal at rev-vdW-DF2's lattice (a = 4.891 Å), and is 6.7 Å thick, with its lowest 44% of atoms held and Si outermost. In rev-vdW-DF2 it had the lowest surface energy of 15 endings of 5 low-index faces that aren't polar, each in its smallest cell, at chemical potentials midway between those of the film's equilibria with its two neighbouring solids. In rev-vdW-DF2's tests of this slab with Cl, CO and an adatom, a finer k-mesh than the energies' moved an energy of adsorption by up to 0.008 eV (0.5%), a wider cell (where the site was the same) by 0.005 eV (0.3%), and more held layers by 0.05 eV (3.1%), where the percentages are of those energies' mean size.", "method": "Plane-wave PAW DFT in our DFT code. rev-vdW-DF2 made the structures and vibrations, from starts that learned potentials proposed, and r²SCAN+rVV10, optB88-vdW and RPBE are single points on those structures. optB88-vdW is close kin to rev-vdW-DF2, so their agreement shows little. RPBE has no dispersion, so it binds large fragments too weakly, to the slab and to each other. A star marks what is adsorbed. Energies are electronic, with no zero-point energy unless they say so. PET-MAD ran with D3 dispersion. The slab is Mo48Si24, with its lowest 32 atoms held, in a cell of 1.35 nm² by 25 Å, with a dipole correction. Its k-mesh is 2×2 shifted for structures and 3×3 shifted for energies, which are extrapolated from a Gaussian smearing of 0.2 eV. Each energy had a search for lower electronic states. rev-vdW-DF2's also tested for a magnet, and the other methods have spin only where it found one. In a bond or a structure the slab's atoms are marked (s) and the layer's (l), and z is from the slab's highest atom under the layer alone. Atoms count as bonded within 1.22 times the sum of their covalent radii plus 0.1 Å, and hollows of different stacking aren't told apart. Wavenumbers are with the slab held still, so by the reduced mass the stretch of a bond to one of its atoms is too low, by up to about half where that atom is much the lighter. The layer is held still too, so the stretch of a heavy atom's bond to one of its light atoms can be several times too low. The layer serves as the surface. Its atoms stay near their places in the lowest arrangement found in which all touch the slab, and none of the slab's moves by over about 1.8 Å. Each energy is taken against that layer alone. Whatever the equation names is added to the whole layer. Whether such a layer would form, or last at a process's temperature, isn't tested here. Each reactant and product is at its lowest found, in a cell of its own with the whole layer.", "the_layer_alone_in_rev-vdW-DF2": {"copies_by_their_bonds": {"Si to 3 Mo and 2 Si": 6, "Si to 2 Mo and 2 Si": 4, "Si to 3 Mo and 1 Si": 2}, "contacts_of_bonding_length_between_copies": {"Si–Si": 9}}, "search": "The learned potential PET-MAD began 18 scans and 40 guesses with the bonds half made, and refined the lowest. DFT tried 2 of its lowest paths, and a lower one may exist. Moves between sites are taken to be faster than the step.", "known_errors": ["Against 15 barriers of small molecules on Ru, Rh, Ir and NiAl, derived from measurements (three are those of functionals that match molecular beams, one of them RPBE), the mean absolute error was 0.41 eV (46% of the mean size) in rev-vdW-DF2, 0.50 (55%) in r²SCAN+rVV10, 0.35 (39%) in optB88-vdW and 0.16 (18%) in RPBE. On average rev-vdW-DF2 put the 7 from the gas 0.56 eV (77%) too low, the 5 splittings on the surface 0.29 eV (31%) too low and the 3 recombinations 0.28 eV (22%) too high. In rev-vdW-DF2, 29 differences between them of over 0.2 eV (0.87 on average) were 58% off, and 86% had the right sign. So rev-vdW-DF2 missed our pass mark (0.2 eV and 25%, with differences under 50% off and 85% right in sign). RPBE met it. Trends between faces are barely tested. No measured case had a halogen, a precursor or a large ligand, or was on Mo or a silicide.", "In all 26 whole reactions that were checked against tabulated enthalpies (of metal halides, carbonyls and RuO₄), all four methods put the way from the gaseous precursor to the film too far uphill, by a mean 1.6 to 1.9 eV a molecule (47% to 57% of the mean size). Their spread doesn't show this error, and how it's shared among the steps is unknown.", "That check is of clean faces. Among spectators only two values were checked, water's binding among O on Ru and CO's barrier to burning among O on Rh (with 0.44 of a layer, against the measured 0.5), and the mean absolute error was 0.18 eV (20% of the mean size) in rev-vdW-DF2, 0.33 (37%) in r²SCAN+rVV10, 0.18 (21%) in optB88-vdW and 0.27 (30%) in RPBE. These are too few for a pass.", "A lower arrangement may exist. A fragment that is no step's reactant has seldom had such a start.", "Of 161 random states and tops on covered faces, a search twice as long from another seed found one lower by over 0.1 eV for 29 (18%), by 1.12 eV at most, and only a higher one for 25. It found one for 1 of the 2 that had none.", "In 14 random cases with no spin in the narrower cells, VASP's r²SCAN+rVV10 gave the saddles' heights over their two ends within 0.008 eV of this program's on average (1.0% of their mean size), and 0.04 eV at worst."], "outcome": "On the lowest proposed path DFT found no saddle, and its start relaxed straight to the products. The top is no stationary point: DFT relaxed it with its reacting coordinates held where PET-MAD's path was highest, and with springs on any other bond within the adsorbate that was about to part.", "top_above_the_reactants_eV": {"covered": {"rev-vdW-DF2": 0.14, "r²SCAN+rVV10": 0.13, "optB88-vdW": 0.18, "RPBE": 0.14, "range": "0.05 eV, 34% of their mean size (0.05 eV without RPBE)"}, "clean": {"rev-vdW-DF2": 0.3, "r²SCAN+rVV10": 0.3, "optB88-vdW": 0.32, "RPBE": -0.01}}, "top_above_the_free_molecule_eV": {"covered": {"rev-vdW-DF2": -2.41, "r²SCAN+rVV10": -2.86, "optB88-vdW": -2.45, "RPBE": -0.87, "range": "1.99 eV, 93% of their mean size (0.45 eV without RPBE)", "signs": "agree"}, "clean": {"rev-vdW-DF2": -2.67, "r²SCAN+rVV10": -2.89, "optB88-vdW": -2.64, "RPBE": -0.98}}, "rates": {"about": "By transition-state theory, at kT/h over the highest in free energy of the top and the two sides, with no tunnelling, diffusion or count of equivalent paths. Where two fragments meet, a constant is per site, and is to be multiplied by both coverages. The adsorbate's atoms vibrate harmonically on a rigid slab, with imaginary modes and those under 50 cm⁻¹ raised to that, which understates the entropy of what is loosely bound. They leave out the layer's own vibrations and the entropy of its arrangements. The products apart have no energy here, so no rise to them is counted.", "°C": [200, 300, 400], "forward": {"rev-vdW-DF2_zero_point_change_to_the_top_eV": 0.0, "rev-vdW-DF2_prefactor_over_the_top_at_300_°C_per_s": "1.3e+12", "log10_rate_constant_per_s": {"rev-vdW-DF2": [10.7, 10.9, 11.1], "r²SCAN+rVV10": [10.7, 11.0, 11.1], "optB88-vdW": [10.2, 10.6, 10.8], "RPBE": [10.6, 10.9, 11.1], "range": [0.5, 0.4, 0.3], "range_without_RPBE": [0.5, 0.4, 0.3]}}, "from_the_gas": {"about": "Of an ideal gas that is trapped at every collision, and then either leaves or takes this step, on 15 sites a nm².", "collisions_per_site_and_s_at_10_Pa": [5700.0, 5200.0, 4800.0], "log10_chance_per_collision": {"rev-vdW-DF2": [0.0, 0.0, 0.0], "r²SCAN+rVV10": [0.0, 0.0, 0.0], "optB88-vdW": [0.0, 0.0, 0.0], "RPBE": [0.0, 0.0, -0.2], "range": [0.0, 0.0, 0.2], "range_without_RPBE": [0.0, 0.0, 0.0]}}}, "in_rev-vdW-DF2": {"apart": {"MoO2Cl2*": "Mo to 4 Si; O to 2 Si; O to 1 Si", "Cl*": "Cl to 1 Si"}, "along_the_path": {"top": {"eV_against_the_top_on_the_structures_mesh": 0.0, "parting_Mo1–Cl3_Å": 3.2, "bonded": "Mo to 2 Mo and 5 Si; Cl to 1 Si (×2); O to 1 Si (×2)"}, "after": {"eV_against_the_top_on_the_structures_mesh": -0.24, "parting_Mo1–Cl3_Å": 3.84, "bonded": "Mo to 2 Mo and 6 Si; Cl to 1 Si (×2); O to 1 Si (×2)"}}, "at_the_top": {"bonds_to_the_slab_Å": {"Mo1–Si(l)": [2.6, 2.74, 2.85], "Mo1–Si(s)": [2.68, 2.74], "Mo1–Mo(s)": [2.79, 2.93], "Cl2–Si(l)": [2.29], "Cl3–Si(l)": [2.15], "O4–Si(l)": [1.61], "O5–Si(l)": [1.65]}, "own_bonds_Å": {"Mo1–Cl2": 2.56, "Mo1–O4": 2.12, "Mo1–O5": 1.97}, "bader_charge_e": -2.83, "bader_charges_e": {"Mo1": 1.13, "Cl2": -0.62, "Cl3": -0.68, "O4": -1.37, "O5": -1.3}, "work_function_eV": {"the_layer_alone": 4.97, "with_it": 5.38}, "wavenumbers_cm-1": "59 90 102 114 143 158 174 197 235 278 298 397 484 648 746", "structure_Å": "Mo1 0.00 0.00 1.76; Cl2 0.64 2.06 3.15; Cl3 -2.58 0.69 3.53; O4 1.75 -0.66 2.77; O5 -0.64 -1.68 2.57; Mo(s) 0.46 -1.42 -0.60; Mo(s) -0.40 1.67 -0.62; Si(s) -1.92 -0.49 -0.04; Si(s) 1.93 0.74 -0.03; Si(l) -0.91 -2.65 1.26; Si(l) -2.19 1.38 1.54; Si(l) 2.33 -1.42 1.48; Si(l) 0.95 2.99 1.08"}}, "doubts": ["Some of these results are doubtful; see the notes after them."], "notes_on_the_results": {"doubts": ["In rev-vdW-DF2 1 of 6 starts of MoO2Cl2* didn't stay as they were. The lowest of those became MoO2Cl* + Cl*, 0.16 eV above the given state, which may be short-lived.", "On PET-MAD 12 of 112 starts of MoO2Cl2* on the clean face broke up, so it may split as it lands. Its state is only the lowest that stayed whole."]}, "run_times": ["a search for a fragment's layers with the learned potential PET-MAD (104 atoms): 2,033 s on 16 vCPUs (AMD EPYC).", "anneals by molecular dynamics, and relaxations with a learned potential, and not DFT (84 atoms): 94 s on one shared H100.", "relaxations with a learned potential, and not DFT (84 atoms): 1 s on one shared H100.", "rev-vdW-DF2 relaxation of a slab in our DFT code, 5 runs (84 atoms): 54 to 101 s each on 16 vCPUs (AMD EPYC).", "rev-vdW-DF2 single point on a slab in our DFT code, with a search for lower electronic states, 4 runs (84 to 89 atoms): 22 to 1,051 s each on 16 vCPUs (AMD EPYC, Intel Xeon).", "a search for a fragment's poses with the learned potential PET-MAD (89 atoms): 903 s on 16 vCPUs (AMD EPYC).", "a search for a step's saddles with the learned potential PET-MAD (89 atoms): 2,123 s on 16 vCPUs (Intel Xeon).", "rev-vdW-DF2 search for a saddle and its ends in our DFT code, with the learned potential PET-MAD choosing the steps (89 atoms): 1,658 s on 16 vCPUs (Intel Xeon).", "r²SCAN+rVV10 single point on a slab in our DFT code, with a search for lower electronic states, 2 runs (84 to 89 atoms): 138 to 233 s each on 16 vCPUs (AMD EPYC, Intel Xeon).", "optB88-vdW single point on a slab in our DFT code, with a search for lower electronic states, 2 runs (84 to 89 atoms): 70 to 118 s each on 16 vCPUs (Intel Xeon).", "RPBE single point on a slab in our DFT code, with a search for lower electronic states, 2 runs (84 to 89 atoms): 61 to 95 s each on 16 vCPUs (Intel Xeon).", "rev-vdW-DF2 force constants of an adsorbate by finite differences in our DFT code (89 atoms): 1,069 s on 16 vCPUs (Intel Xeon)."]}